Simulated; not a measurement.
{"formula": "CsBiCuCl6", "space_group": "C2", "property": "relaxed structure and formation energy", "method": {"name": "r²SCAN+U+rVV10 (U = 3 eV on Cu)", "program": "dft", "known_error": "On oxides, oxysalts and halides of mono- and divalent Cu in our tests, each left out of the fit of its elements' energies, it missed measured formation enthalpies by 0.02 eV per atom on average. Its competing phases and elements may have used any of our builds. Put on one zero, their energies agreed within 0.13 meV per atom in nine of ten, but about one magnetic run in fifty ended in another state."}, "notes": ["A learned potential took the relaxation's first steps, and DFT finished it. No distortion of lower symmetry was looked for, except any that an order of spins or orbitals brings, so the crystal may be unstable against one.", "The values with spin–orbit coupling rest on a further run, with no atom moved and the spins started along c. All the others leave it out. In our tests on four compounds of Pb, formation energies lay 0.12 eV per atom below measured enthalpies on average without the coupling, and 0.03 below with it.", "The hull is built from a list of measured and predicted phases of these elements, in the same method. Most of those were relaxed by a learned potential and then loosely by DFT, which in a few left the potential's cell as it was.", "The energies of the metals with a U, and of O₂, F₂ and Cl₂, each have a shift that is fitted to measured formation enthalpies.", "A label such as Cl1 counts that element's sites, in the structure's order.", "The formation energy is relative to bcc Cs, rhombohedral Bi, Cu's fitted energy and Cl₂'s fitted energy.", "Our list of phases has no other structure of this formula, so none was compared.", "In our tests on five chlorides and bromides, the gap in r²SCAN with a U was up to 1.5 eV too narrow.", "r²SCAN+U+rVV10 can choose the wrong magnetic order, or give one to a crystal that really has none.", "Where Cu is beyond divalent, the gap and the moments can be false: r²SCAN with a U gave both to LaCuO₃, whose films are paramagnetic metals (Wang et al., arXiv:2504.07369, 2025)."], "caution": "Some of these results are doubtful; see the notes after them.", "structure": {"cell": {"a": 7.01, "b": 11.065, "c": 7.689, "beta": 95.78}, "sites": [["Cs", "2a", 0, 0, 0], ["Bi", "2b", 0, 0.6474, 0.5], ["Cu", "2b", 0, 0.2986, 0.5], ["Cl", "4c", 0.1339, 0.443, 0.6871], ["Cl", "4c", 0.1971, 0.7846, 0.7334], ["Cl", "4c", 0.1713, 0.1525, 0.6644]], "relaxed_in": "r²SCAN+U+rVV10 (U = 3 eV on Cu)", "before_relaxation": {"source": "a calculated one from the Alexandria database", "space_group": "C2", "cell": {"a": 7.36, "b": 11.39, "c": 7.68, "beta": 97.02}, "sites": [["Cs", "2a", 0, 0, 0], ["Bi", "2b", 0, 0.643, 0.5], ["Cu", "2b", 0, 0.2975, 0.5], ["Cl", "4c", 0.1099, 0.4377, 0.6989], ["Cl", "4c", 0.1757, 0.7765, 0.7423], ["Cl", "4c", 0.1779, 0.1555, 0.6548]]}}, "values": {"formation_energy_eV_per_atom": -1.258, "energy_above_hull_meV_per_atom": 62, "band_gap_eV": 1.38, "gap_is_direct": false, "least_direct_gap_eV": 1.39, "density_g_per_cm3": 3.46, "volume_Å3_per_atom": 32.97, "magnetic_order": "ferromagnetic", "kind_of_order_is_decided_in_this_method": false, "net_moment_μB_per_formula_unit": 1.0, "formation_energy_with_spin_orbit_eV_per_atom": -1.209, "band_gap_with_spin_orbit_eV": 1.34, "dimensions_of_bonding": 3, "is_polar": true, "nearest_neighbours_Å": {"Cu–Cl": 2.29, "Bi–Cl": 2.63, "Cs–Cl": 3.4}, "neighbours": {"Cs": "8 Cl (4 at 3.40, 2 at 3.52 and 2 at 4.21 Å) [2 more Cl at 5.06 Å]", "Bi": "6 Cl (2 at 2.63, 2 at 2.74 and 2 at 2.79 Å) [BiCl₆ octahedron, angles 72 to 110°]", "Cu": "6 Cl (2 at 2.29, 2 at 2.31 and 2 at 2.92 Å) [CuCl₆ octahedron, uneven bonds, angles 86 to 98°]", "Cl1": "1 Cu at 2.29 Å, 1 Bi at 2.79 Å (Cu–Cl–Bi 98°) and 1 Cs at 3.40 Å", "Cl2": "1 Bi at 2.63 Å, 1 Cu at 2.92 Å (Bi–Cl–Cu 89°) and 2 Cs at 3.52 and 4.21 Å", "Cl3": "1 Cu at 2.31 Å, 1 Bi at 2.74 Å (Cu–Cl–Bi 100°) and 1 Cs at 3.40 Å"}, "shortest_distances_of_other_pairs_Å": {"Bi–Cu": 3.86}, "lowest_mixture_of_other_formulas": [{"formula": "Cs3Bi2Cl9", "space_group": "Pnma", "share_of_atoms": 0.389, "formation_energy_eV_per_atom": -1.726, "structure_is_from": "the Materials Project"}, {"formula": "CuCl2", "space_group": "C2/m", "share_of_atoms": 0.333, "formation_energy_eV_per_atom": -0.754, "structure_is_from": "the Materials Project"}, {"formula": "CsBi2Cl7", "space_group": "Pnma", "share_of_atoms": 0.278, "formation_energy_eV_per_atom": -1.429, "structure_is_by_analogy": true}], "energy_above_that_mixture_meV_per_atom": 62}, "notes_on_the_results": {"notes": ["Another state ties with parallel spins, which are shown by convention.", "The lowest orders that were compared lie within 1 meV per magnetic atom of each other, so in this method the crystal would order only below about 10 K, if at all, unless other pairs of spins couple more strongly.", "Through its 6 Cl, Bi shares edges with 3 Cu. Through its 6 Cl, Cu shares edges with 3 Bi. That count leaves out Cs.", "The magnetic order is undecided, since the lowest states are too close to rank with confidence.", "The gap depends on the order: in r²SCAN+U+rVV10 and on the same k-points, another state, with opposed spins and no net moment, has a gap that is 0.06 eV wider.", "Occupations of the d shells' natural orbitals, out of 1 for each spin, with U = 3 eV on Cu: Cu, majority 1.00 × 3, 0.99 × 2 and minority 1.00 × 3, 0.99, 0.44.", "The electrons with a U may settle in several states, and this is the lowest that a search found in this cell.", "The band gap is indirect, from the zone-boundary point k = (0, 1, 0) to a point near k = (0, 0.75, 0.5). Both edges of the gap belong to the minority spin. The least direct gap within one spin lies at a point near k = (0, 0.6, 0.5). Here k is in the reciprocal axes of the conventional cell."]}, "run_times": {"relaxation_and_ground_state": ["The learned potential PET-MAD, first guess at the structure, which DFT may not use (9 atoms): 11 s on 4 vCPUs (Intel Xeon).", "r²SCAN+U+rVV10 single point, 9 runs (9 atoms): from 11 s (32 k-points, light settings) to 34 s (30 k-points, spin-polarised) on 4 vCPUs (Intel Xeon), summing to 3.1 min.", "r²SCAN+U+rVV10 single point, 8 runs (spin-polarised): from 10 s (18 atoms, 20 k-points, light settings) to 35 s (18 atoms, 90 k-points) on 16 vCPUs, summing to 2.4 min.", "r²SCAN+U+rVV10 search for the lowest filling of the orbitals, 2 runs (9 atoms, 8 k-points, spin-polarised, light settings): 34 s each on 4 vCPUs (Intel Xeon).", "r²SCAN+U+rVV10 relaxation (9 atoms, 30 k-points, spin-polarised, 7 steps): 27 s on 16 vCPUs (Intel Xeon).", "r²SCAN+U+rVV10 single point with band energies, 4 runs (9 atoms, spin-polarised): from 15 s (3×3×3 k-mesh, bands at 18 k-points) to 39 s (180 k-points, bands at 21 k-points) on 16 vCPUs (Intel Xeon), summing to 1.7 min.", "r²SCAN+U+rVV10+SOC single point with band energies (9 atoms, 3×3×3 k-mesh, bands at 18 k-points): 20 s on 16 vCPUs (Intel Xeon).", "Together these used 95 vCPU-minutes."]}}